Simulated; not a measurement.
{"formula": "Ca3OSe2", "space_group": "C2/c", "property": "effective masses", "method": {"name": "r²SCAN without spin–orbit coupling or phonons, as the bare bands' conductivity masses, averaged over each edge's carriers at 300 K", "program": "The DFT code and BoltzTraP2 26.3.1", "known_error": "In our tests against HSE06 with spin–orbit coupling, r²SCAN's mean masses were 8% off for the electrons of 12 semiconductors and 13% off for the holes of nine, which were mostly too light."}, "notes": ["A carrier's mass is the harmonic mean over directions.", "The distance to the next band is the least at one k-point, among the states within 0.1 eV of the edge.", "The remaining notes are on the crystal's structure and ground state.", "The gap in r²SCAN is typically 20 to 30% too narrow, by our tests."], "values": {"electron_mass_mₑ": 1.1, "electron_masses_by_direction_mₑ": {"at 25° from the normal to the bc plane": 0.71, "at 2° from [10−1]": 0.94, "along b": 3.5}, "electron_density_of_states_mass_mₑ": 1.3, "effective_density_of_conduction_states_at_300_K_per_cm3": 3.9e+19, "conduction_bottom_at": "Γ", "distance_to_the_next_conduction_band_eV": 0.09, "hole_mass_mₑ": 1.5, "hole_masses_by_direction_mₑ": {"at 24° from the normal to the bc plane": 1.2, "along [10−1]": 1.6, "along b": 1.7}, "hole_density_of_states_mass_mₑ": 2.4, "effective_density_of_valence_states_at_300_K_per_cm3": 9.3e+19, "valence_top_at": "Γ", "distance_to_the_next_valence_band_eV": 0.0}, "structure": {"cell": {"a": 6.369, "b": 12.688, "c": 13.916, "beta": 94.04}, "sites": [["Ca", "4e", 0, 0.0107, 0.25], ["Ca", "4e", 0, 0.4027, 0.25], ["Ca", "8f", 0.1859, 0.3281, 0.8681], ["Ca", "8f", 0.2321, 0.0953, 0.5349], ["O", "8f", 0.2241, 0.4966, 0.8368], ["Se", "8f", 0.2227, 0.207, 0.3464], ["Se", "8f", 0.2384, 0.1042, 0.9258]], "relaxed_in": "r²SCAN", "starting_structure": "a calculated one from the Alexandria database"}, "ground_state": {"method": "r²SCAN", "program": "dft", "energy_above_hull_meV_per_atom": 103, "magnetic_order": "none"}, "run_times": {"this_property": ["r²SCAN single point with band energies, 6 runs (24 atoms, 16 k-points): from 14 s (bands at 39 k-points) to 68 s (bands at 249 k-points) on 16 vCPUs (AMD EPYC), summing to 4.2 min.", "BoltzTraP2, band interpolation and Boltzmann transport (24 atoms, 10 bands, 592 irreducible k-points): 22 s on 4 vCPUs (AMD EPYC).", "Together these used 68 vCPU-minutes."]}}